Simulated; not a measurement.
{"material": "amorphous B₀.₅Sc₀.₅O₀.₉₁N₀.₃₉ on GaN", "family": "amorphous insulators on GaN and silicon carbide", "design": {"channel": "GaN", "host": "Sc", "guest": "B", "share": 0.5, "nitrogen": 0.3}, "what": "band alignment of amorphous B₀.₅Sc₀.₅O₀.₉₁N₀.₃₉ on GaN(0001)", "method": "The line-up is the mean of 10 stacks in r²SCAN, and the insulator's edges are the median of 6 vibrating cells in dielectric-dependent PBE0. All were quenched with the learned potential PET-MAD. The channel's edges are HSE06's, with spin–orbit coupling. The code is our DFT code, but for the channel's lattice and spin–orbit shift and the permittivity, which are VASP's. The interfaces are abrupt, with no interlayer. A stack has a gap if r²SCAN gives it over 0.3 eV at its one k-point. The others are averaged in, and the barriers are unsound if they are the majority. The optical permittivity is from r²SCAN in VASP.", "check_against_measurements": {"summary": "Barriers for holes were compared with 18 photoemission values from three groups, mostly of simple oxides on GaN. A change of insulator within one group's values was 0.63 eV off, against 1.03 eV for predicting no change, but among the metal oxides alone it was hardly better than predicting no change. Barriers for electrons failed the same check (1.6 eV off, no better than no change), and oxynitrides, the interface's own dipole and the other properties are unchecked.", "properties": {"barrier for holes": {"bar": "missed, with an error in a change of 0.63 eV, where 0.5 was allowed and predicting no change gives 1.03", "least_change_taken_as_resolved": "0.65 eV"}}, "failed": {"barrier for electrons": "an error in a change of 1.63 eV, against a bar of 0.50 and 1.60 for predicting no change"}}, "known_limit": "Against 12 measured cases on GaN and SiC, ten of this method's conduction edges were within about 0.8 eV, as often high as low. MgO's was about 3 eV too low, and that of an oxide of Al and Ti 1.5 eV too high. So a change in the barrier for electrons between insulators was no better than predicting none.", "caveats": ["By our own rule, a cell is partly crystallised if its cations' strongest Bragg peak is over half a perfect crystal's. Glassy ones have 0.15 to 0.4 of it, and some lie between.", "The hybrid's gaps of these glasses can miss those of real films by about 2 eV either way. Silica's is 9.9 eV against a measured 8.9 (Afanas'ev and Stesmans, 2000), and MgO's barriers on GaN are 2.3 eV for holes and 0.1 for electrons, against a measured 1.2 and 2.8 (Supardan and colleagues, 2019)."], "percent_of_stacks_with_a_gap": 100.0, "channel_gap_ev": 3.154, "values": {"electron_barrier_ev": 2.363, "hole_barrier_ev": -0.019, "insulator_gap_ev": 5.498, "density_g_cm3": 2.723, "optical_permittivity": 3.532}, "standard_errors_of_sampling": {"electron_barrier_ev": 0.136, "hole_barrier_ev": 0.13, "insulator_gap_ev": 0.08, "density_g_cm3": 0.075, "optical_permittivity": 0.105}, "partly_crystallised_but_counted_with_the_rest": {"stacks": "0 of 10", "cells_of_the_glass": "0 of 6"}, "definitions": "The barrier for holes is the channel's valence edge less the insulator's, and that for electrons is the insulator's conduction edge less the channel's. By our own rule, the glass's valence edge passes over one filled level for every 20 anions, which in oxides usually puts it 0.2 to 0.7 eV under the highest, and with nitrogen can put it further. Its conduction edge passes over up to as many empty levels that are spread over fewer than ten atoms.", "run_times": ["r²SCAN and HSE06 on the channel's crystal in our DFT code (4 atoms): 11 s on 16 vCPUs (Intel Xeon).", "melt, quench and vibrations of the glass with PET-MAD, 6 runs (120 atoms): 2,252 to 2,642 s each on 4 vCPUs (AMD EPYC).", "r²SCAN relaxation of the glass in our DFT code, 6 runs (120 atoms): 533 to 1,695 s each on 16 vCPUs (AMD EPYC, Intel Xeon).", "levels of the glass in our DFT code, once with HSE06 and twice with dielectric-dependent PBE0, 6 runs (120 atoms): 348 to 788 s each on 16 vCPUs (Intel Xeon).", "melt and quench of the insulator on the channel with PET-MAD, 10 runs (305 atoms): 842 to 1,966 s each on 16 vCPUs (AMD EPYC, Intel Xeon).", "r²SCAN relaxation of the stack in our DFT code, 10 runs (395 atoms): 420 to 1,782 s each on 16 vCPUs (Intel Xeon)."]}